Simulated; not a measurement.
{"formula": "ZnSnO3", "space_group": "R-3", "property": "point defect", "of": {"defect": "Sn vacancy"}, "method": {"name": "r²SCAN supercell at one k-point, searched from several starting structures in PBEsol, corrected for its size, and set against HSE06's band edges", "program": "VASP 6.6.1, with our DFT code for the band edges and the permittivity, and pydefect 0.10.1 for the correction", "known_error": "This sort of defect wasn't checked systematically, but donors' levels deeper than 0.1 eV were 0.4 eV from measured ones on average, and anion vacancies' 0.6 eV; formation energies were 0.5 eV off for Schottky and Frenkel pairs, nearly all in halides, and a like calculation of neutral oxygen vacancies was 0.8 eV off."}, "notes": ["Charges from +4 to −4 were calculated, in a supercell of 80 atoms whose images lie 10.6 Å apart. There, at one mean-value k-point, away from Γ, VASP relaxed 49 defect structures with PBEsol, and then, with r²SCAN, the best at each charge that the defect held. A relaxation stops, often at its first step in the second functional, once it is predicted to gain under 4 meV more in the first or 8 meV in the second, and that gain is counted. One that runs out of steps may have up to 50 meV left. The size correction (after Kumagai and Oba) uses a static permittivity of 11.8 to 17.7 by axis.", "At a charge of −2 or above, the vacancy's holes can bond the anions around it in many ways. So further starting structures brought those anions together, or moved one towards the empty site. The most promising new structures, if any, were also relaxed in r²SCAN, and count where it finds them clearly lower. A still lower one isn't ruled out.", "The remaining notes are on the crystal's structure and ground state.", "A real form can lie above another if it is made at high pressure or temperature. DFT can also misrank two forms, as r²SCAN puts rutile above anatase, and hcp Co above bcc.", "The gap of an oxide of Zn, Cd, In or tetravalent Sn in r²SCAN is often half the real one."], "caution": "Some of these results are doubtful; see the notes after them.", "structure": {"cell": {"a": 5.3, "c": 14.058}, "sites": [["Zn", "6c", 0, 0, 0.1351], ["Sn", "6c", 0, 0, 0.3503], ["O", "18f", 0.0074, 0.3061, 0.2519]], "relaxed_in": "r²SCAN", "starting_structure": "a calculated one from the Materials Project"}, "values": {"host_band_gap_eV": 3.35, "stable_charges": [1, 0, -2, -3, -4], "further_charges_may_be_stable": true, "transition_levels": [{"charges": "+1/0", "above_valence_band_eV": 1.77, "below_conduction_band_eV": 1.59}, {"charges": "0/-2", "above_valence_band_eV": 2.18, "below_conduction_band_eV": 1.17}, {"charges": "-2/-3", "above_valence_band_eV": 2.4, "below_conduction_band_eV": 0.96}, {"charges": "-3/-4", "above_valence_band_eV": 2.68, "below_conduction_band_eV": 0.68}], "formation_energy_with_fermi_level_at_valence_band_top_eV": {"+1": 4.49, "0": 6.26, "-1": 8.6, "-2": 10.62, "-3": 13.01, "-4": 15.69}, "formation_energy_with_fermi_level_in_mid_gap_eV": 6.17, "growth_for_these_energies": {"favours_the_defect": "most", "chemical_potentials_from_elements_at_0_K_eV": {"Sn": -3.41}, "in_equilibrium_with": ["the phases into which the crystal would decompose, in its place", "O₂ gas at 1000 K and 1 bar", "solid SnO₂ from the Materials Project"]}, "opposite_growth": {"chemical_potentials_from_elements_at_0_K_eV": {"Sn": 0.0}, "in_equilibrium_with": ["the phases into which the crystal would decompose, in its place", "elemental Sn"], "adds_to_formation_energy_eV": 3.41}, "unpaired_electrons": {"+1": 1, "0": 2, "-2": 0, "-3": 1, "-4": 0}, "capture_of_a_carrier": {"charge_before": 0, "captures": "hole", "zero_phonon_line_eV": 1.77, "relaxation_energy_eV": 0.87, "mean_phonon_energy_meV": 28, "huang_rhys_factor": 31.7, "classical_barrier_to_nonradiative_capture_eV": 0.23, "emission_peak_if_radiative_eV": 0.89, "emission_width_at_300_K_eV": 0.52}}, "ground_state": {"method": "r²SCAN", "program": "our DFT code", "energy_above_hull_meV_per_atom": 55, "magnetic_order": "none"}, "notes_on_the_results": {"notes": ["Aligned by the mean electrostatic potential, HSE06's valence-band top lies 0.91 eV below r²SCAN's, and its conduction-band bottom 0.24 eV above r²SCAN's, whose gap is 2.21 eV with the supercell's settings. These values leave out spin–orbit coupling, which hardly changes the ground state's gap. Unless it is said below, a deep level stays put while those edges move, so its depth changes by that edge's shift.", "The level (0/−2) takes more than one electron at once (negative U), and there the charge −1 lies 0.17 eV higher.", "At a charge of −4, its 6 nearest O (at first 2.04 to 2.12 Å away) move about 0.2 Å outwards. At a charge of −3, with one unpaired electron and 62% of the atoms' spin on three O, its 6 nearest O (at first 2.04 to 2.12 Å away) move about 0.2 Å outwards. At a charge of −2, its 6 nearest O (at first 2.04 to 2.12 Å away) move by up to 0.3 Å outwards and 0.3 Å inwards, and two O have formed a bond of 1.50 Å. At a charge of 0, with two unpaired electrons and 91% of the atoms' spin on three O, one O atom nearby moves 2.0 Å, into the empty site, and then has 1 O at 1.30 Å. At a charge of +1, with one unpaired electron and 79% of the atoms' spin on three O, one O atom nearby moves 2.0 Å, into the empty site, and then has 2 O at 1.36 to 1.41 Å.", "These energies put the crystal 55 meV per atom above its competing phases of other formulas, so it is taken as level with them, which narrows the chemical potentials' range or fixes them.", "At a charge of 0 the defect can capture a hole from the valence-band top, which frees 1.77 eV. The atoms then move, by 3.8 amu^½ Å in mass-weighted distance, and give 0.87 eV to phonons, so the emission peaks at 0.89 eV. Of that relaxation, 0.24 eV is the correction for the cell's size, mostly for the ions' polarisation beyond it. The motion and its forces are only those within the cell. By the forces that set off that motion, the phonons' mean energy is 28 meV, and so the Huang–Rhys factor is 32. That makes the band 0.37 eV wide at half its height in the cold, and 0.52 eV at 300 K. The two states' parabolas cross 0.23 eV up, which is the classical barrier to capture without light. Any error in HSE06's gap passes into these energies. Stiff modes rule the phonons' mean energy, so the Huang–Rhys factor is a lower bound. The hole is taken from its band's edge, though by this method it first traps itself in this crystal, by 0.32 eV, which would lower the zero-phonon line by as much. In our tests in GaN, this method's emission peaks were 0.15 to 0.9 eV too low.", "At a charge of +3, but for the move of the valence-band top to HSE06's, holes are bound hardly more deeply than in the perfect crystal, if at all, and may lie on the host. So that charge isn't counted. With the Fermi level at the conduction-band bottom, Zn on Sn's site and a distant vacancy of Zn together cost 2.0 eV less, so there this vacancy may turn into such a pair. Whether a charge more positive than +1 is stable isn't known, since that turns on an energy that this method can't give.", "These numbers aren't settled, and are only for information. With the Fermi level at the valence-band top, the formation energy came out at 4.17 eV at a charge of +4, 2.87 eV at +3 and 3.70 eV at +2. Counted from the valence-band top, the runs put the level (+3/+1) at 0.81 eV.", "O₂ is taken as no richer than at 1000 K and 1 bar, and all else is at 0 K. No growth is in equilibrium with so unstable a crystal. Its own atoms' chemical potentials are on average 0.06 eV higher than those that are used, and one element's may be many times that, which would shift the formation energies, but not the levels.", "The size correction reaches 4.0 eV, so the energy at a charge of −3 and −4 is less sure. Each charge's spin was chosen at a k-point that splits degenerate levels, and in PBEsol unless another came close there, so a higher one may be the true one. Only the nearest neighbours are listed, so longer bonds may be left out. HSE06 often makes so wide a gap too narrow, by a few tenths of an eV or, in the widest, by over 2 eV, so levels may lie further from one edge or both than is given, and one just inside the true gap may be missed. The edges' error also passes into the formation energies of charged states, and of those with a shallow or localised carrier.", "The remaining notes are on the crystal's structure and ground state.", "Another structure of this formula, one from the Materials Project in space group R3c, lies 23 meV per atom below the crystal."]}, "run_times": {"this_property": ["Our DFT code, r²SCAN single point (10 atoms, 98 k-points): 5 s on 4 vCPUs (AMD EPYC).", "Our DFT code, HSE06 single point with band energies (10 atoms, 98 k-points, bands at 1 k-point): 27 s on 16 vCPUs (AMD EPYC).", "Our DFT code, r²SCAN single point with band energies (10 atoms, 196 k-points, bands at 4 k-points): 8 s on 4 vCPUs (AMD EPYC).", "Our DFT code, r²SCAN DFPT Γ-point phonons, permittivity and Born charges with their ground state (10 atoms, 5×5×5 k-mesh, further k-points of its own for the field's response): 19 s on 16 vCPUs (AMD EPYC).", "pydefect, finite-size charge corrections, 50 runs: 2 to 3 s each on 4 vCPUs, summing to 1.8 min.", "Its runs, timed or not, include those on the perfect crystal, and any on an element, but not those behind its hull of competing phases."]}}